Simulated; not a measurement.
{"formula": "C9H5ClN2O2", "space_group": "P-1", "property": "band gap", "method": {"name": "HSE06, without phonons or spin–orbit coupling, but for the values that name the coupling", "program": "dft", "known_error": ""}, "notes": ["HSE06's band edges were sought on its k-mesh, at points where the ground state's bands lie at or near their edges, and where its own levels pointed to a narrower gap. So a place that symmetry doesn't fix is usually taken from those bands, and is only rough.", "Coordinates of k are in the reciprocal axes of the conventional cell."], "structure": {"cell": {"a": 6.562, "b": 6.68, "c": 9.586, "alpha": 82.83, "beta": 75.97, "gamma": 71.61}, "sites": [["C", "2i", 0.0263, 0.1745, 0.2924], ["C", "2i", 0.0364, 0.7035, 0.1322], ["C", "2i", 0.0396, 0.7448, 0.9824], ["C", "2i", 0.1166, 0.6275, 0.3398], ["C", "2i", 0.1482, 0.2866, 0.7651], ["C", "2i", 0.1684, 0.2177, 0.052], ["C", "2i", 0.1828, 0.7885, 0.7315], ["C", "2i", 0.2186, 0.7483, 0.8709], ["C", "2i", 0.3675, 0.2289, 0.7994], ["H", "2i", 0.0574, 0.1442, 0.4005], ["H", "2i", 0.2252, 0.5766, 0.414], ["H", "2i", 0.3809, 0.7198, 0.8922], ["H", "2i", 0.4719, 0.0721, 0.7649], ["H", "2i", 0.4541, 0.3436, 0.75], ["O", "2i", 0.21, 0.6485, 0.1979], ["O", "2i", 0.3502, 0.2303, 0.9532], ["N", "2i", 0.0954, 0.3353, 0.6321], ["N", "2i", 0.1988, 0.1785, 0.1849], ["Cl", "2i", 0.4016, 0.7874, 0.5873]], "relaxed_in": "r²SCAN+rVV10", "starting_structure": "a measured one from the Crystallography Open Database"}, "values": {"band_gap_eV": 3.4, "gap_type": "direct", "valence_top_at": "near k = (0.59, 0.35, 0.41)", "conduction_bottom_at": "near k = (0.59, 0.35, 0.41)", "least_direct_gap_eV": 3.4, "band_gap_with_spin_orbit_eV": 3.4}, "ground_state": {"method": "r²SCAN+rVV10", "program": "dft", "energy_above_hull_meV_per_atom": 359, "band_gap_eV": 2.66, "magnetic_order": "none"}, "notes_on_the_results": {"notes": ["The valence bands are as high at the zone-boundary point k = (0, 0.5, 0.5), to within 0.01 eV.", "Spin–orbit coupling doesn't change the gap in r²SCAN on this structure, and so is taken not to change HSE06's.", "The remaining notes are on the crystal's structure and ground state.", "Its volume ends 7% smaller than in the measured structure from which it began. The calculation leaves out thermal and zero-point expansion."]}, "run_times": {"this_property": ["HSE06 single point with band energies (38 atoms, 32 k-points, bands at 6 k-points): 27 s on 32 vCPUs (AMD EPYC).", "r²SCAN single point, 2 runs (38 atoms): 7 s (32 k-points) and 17 s (120 k-points) on 16 vCPUs (AMD EPYC).", "r²SCAN single point with band energies, 2 runs (38 atoms, 32 k-points): 11 s (bands at 32 k-points) and 18 s (bands at 78 k-points) on 16 vCPUs (AMD EPYC).", "r²SCAN+SOC single point with band energies (38 atoms, 32 k-points, with a search for the band edges over many further k-points): 21 s on 16 vCPUs (AMD EPYC).", "Together these used 34 vCPU-minutes.", "Of these, the runs added for a study of the band edges with spin–orbit coupling (methods run: r²SCAN, r²SCAN+SOC) used 20 vCPU-minutes.", "A calculation may also rest on runs that weren't added for it."]}}